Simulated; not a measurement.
{"formula": "La6RuZn5", "space_group": "Immm", "property": "Mössbauer parameters", "of": {"nucleus": "99Ru"}, "method": {"name": "r²SCAN", "program": "dft", "known_error": "In our tests its isomer shifts missed 11 measured ones by 0.06 mm/s on average, of a range of 1.9."}, "notes": ["The parameters are for atoms at rest. Velocities are for the γ ray of 89.4 keV. The coupling is eQVzz, for the excited level's tabulated quadrupole moment Q of +231 mb (Stone, IAEA, INDC(NDS)-0833, 2021).", "The isomer shift is against Ru metal, from the density at the nucleus by a straight line that is fitted to the measured shifts of 11 sites. Four of those are complex ions, which we calculated in salts of our own choice. We haven't compared this nucleus's calculated couplings with measured ones."], "caution": "Some of these results are doubtful; see the notes after them.", "structure": {"cell": {"a": 5.265, "b": 7.452, "c": 15.712}, "sites": [["La", "4g", 0, 0.2366, 0], ["La", "8l", 0, 0.2614, 0.3431], ["Ru", "2b", 0, 0.5, 0.5], ["Zn", "2c", 0.5, 0.5, 0], ["Zn", "4i", 0, 0, 0.1823], ["Zn", "4j", 0.5, 0, 0.3288]], "relaxed_in": "r²SCAN", "starting_structure": "a calculated one from the Alexandria database"}, "values": {"sites": {"Ru": {"isomer_shift_mm_per_s": 0.09, "quadrupole_coupling_mm_per_s": 0.29, "Vzz_1e21_V_per_m2": 3.72, "asymmetry": 0.56, "Vzz_axis": "along c"}}}, "ground_state": {"method": "r²SCAN", "program": "dft", "energy_above_hull_meV_per_atom": 30, "magnetic_order": "none"}, "notes_on_the_results": {"notes": ["At Ru, a coarser mesh of k-points changes the quadrupole coupling by 0.02 mm/s.", "By Löwdin's projections, Ru's d orbitals hold 7.50 electrons, and dxy + dx²−y² − (dxz + dyz)/2 − dz² is +0.01, with z along the axis of Vzz. These counts move charge from anions to cations, so they compare only between sites with like neighbours, and to about 0.03 electron. A positive imbalance makes Vzz more positive, but uneven p orbitals, which aren't counted, often outweigh it."]}, "run_times": {"this_property": ["r²SCAN single point with electric field gradients, 2 runs (12 atoms): 15 s (320 k-points) and 22 s (576 k-points) on 16 vCPUs (AMD EPYC).", "r²SCAN single point (12 atoms, 320 k-points): 21 s on 16 vCPUs (AMD EPYC).", "Together these used 15 vCPU-minutes."]}}